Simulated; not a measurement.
{"defect": "a vacancy of O", "passivant": "2 H", "place": "1.8 Å into the amorphous SiO₂ from interface 1, strained Si₀.₇₅Ge₀.₂₅(001) under SiO₂", "stack": "SiO₂ on strained Si₀.₇₅Ge₀.₂₅(001)", "series": ["the passivants of one O vacancy (at O200, a vacancy of O) in a stack of SiO₂ on strained Si₀.₇₅Ge₀.₂₅(001), by the passivant", "2 H at the O vacancy of amorphous SiO₂ in a stack of SiO₂ on strained Si₀.₇₅Ge₀.₂₅(001), by its depth at interface 1, strained Si₀.₇₅Ge₀.₂₅(001) under SiO₂", "2 H, at the vacancy that O200 leaves in a stack of SiO₂ on Si(001) (model 3), and in stacks of the same bonding, by the channel's share of Ge"], "model": "The clean cell has 208 atoms and is 10.9 × 10.9 Å in the plane. It repeats 18 Å of Si₀.₇₅Ge₀.₂₅ and 12 Å of amorphous SiO₂, with no vacuum. In the plane the Si₀.₇₅Ge₀.₂₅ has r²SCAN's lattice constant of Si (a = 5.444 Å). The alloy is ordered, but its atoms that bond to the film's anions are all Si, and so are those that bear H. Its band edges are those of a 16-atom cell of another order, which in r²SCAN lay within 0.06 eV (about 10% of the gap) of the mean of six random 64-atom ones. The film is one small, fully bonded network of about 2.2 g/cm³, which stands in for the glass. The channel's atoms with one, two and three bonds to O number 2, 5 and 2 at interface 1, and 2, 5 and 0 at interface 2. The cell has the bonds of a model of SiO₂ on Si(001). That is one of 48 networks that were annealed by switching bonds under a model of springs, with six H atoms on chosen sorts of site. The learned potential PET-MAD relaxed the lowest, and r²SCAN chose among eight for a low energy, a clean gap, a small field in the channel and a usual density. The cell was aged until 47 anneals and pushes with PET-MAD proposed nothing that r²SCAN put 0.01 eV lower. r²SCAN then relaxed its atoms and its period. A real interface has many local structures, and this is only one. The disorder of so small a cell leaves a built-in field of about 0.5 V/nm in the film, in HSE06, which shifts its levels with depth. The alloy's order has two planes of pure Si and two of half Ge in turn, which a trend with depth will follow. The three planes beside interface 2 have no Ge.", "method": "Plane-wave PAW DFT in our DFT code, with waves that fade out about a cutoff of 510 eV and end at 561, the one k-point (¼, ¼, ¼) and 0.01 eV of Gaussian smearing. The meta-GGA r²SCAN and the screened hybrid HSE06 each relaxed all the atoms, at a fixed lattice. The learned potential PET-MAD, which knows no charge, relaxed 48 starts of the bare defect and 52 with the passivant, and proposed their forms. Rough neutral single points, and then the relaxed states' orbitals, suggested which charges could be stable with the Fermi level between about -1.6 and 2.5 eV on HSE06's scale below. No charge past ±4 was tried, nor past ±2 in a cell that differs from the clean one only by an O atom or an added H. r²SCAN relaxed the likeliest forms, and any that were built by rule, with the charge +2 or 0 when bare and +2, +1 or 0 with the passivant. In each charge that the bare defect or the passivated one held, it also relaxed any new form among the lowest two that another learned potential found from those forms and 32 or more distortions. For the bare and the passivated defect that search had two rounds, whose starts and forms are counted together, repeats included. The second had more and other distortions, and handed up to twice as many forms to r²SCAN. HSE06 relaxed the lowest of them, and further starts. Each charge's lowest state was then solved again with a free spin and a search for lower electronic states. A charge counts only if it stays at the defect, and its periodic images are removed by this study's own solution of Komsa and Pasquarello's model for layered dielectrics. The single points are only of the charges that HSE06 holds. So small a cell can't show a shallow level. A layer's band edges are calculated apart, in the same functional on a k-mesh, and lined up by the potential at its inner atoms. They are the bulk material's, and lack a thin layer's confinement, though a monolayer's are those of the lone sheet. A crystal's have r²SCAN's shift from spin–orbit coupling, which nothing else has, and a glass's lie in the tails of its bands. No energy has vibrations or temperature.", "known_errors": "Against 10 measured activation energies of H₂'s reaction with dangling bonds and of the H's loss, with zero-point terms, HSE06 was 0.35 eV off on average (16% of their size). That missed our marks, but beat predicting no change between like cases. The others' mean misses were: HISS 0.36 eV (17%), r²SCAN 0.39 eV (18%). At the Si and Ge of a channel, its barriers counted from H₂ in the gas were on average 0.33 eV too low (21%), and its energies to free an H atom 0.48 eV too high (18%). Some of the measured barriers count from H₂ dissolved in the oxide, which could move that first error by 0.1 eV (6%) either way. Those are all in Si, SiGe, SiC or SiO₂, and no other material's, passivant's or step's energy was checked. r²SCAN's anharmonic X–H stretches were on average 2.6% from 12 measured ones, some of them on free surfaces. That failed our check, as it did no better between like cases than predicting no change. Against 10 measured levels of dangling bonds at Si and SiC under SiO₂, HSE06 was 0.58 eV off on average (28% of the gap). That failed our check, as it did no better between like cases than predicting no change. On Si its +1/0 levels were on average 0.31 eV too low (28%), and its 0/−1 levels 0.13 eV too high (12%). On SiC those of a C adatom over a second-layer C, which may not be the measured centre, were 2.01 eV too high (62%). Against 46 measured levels of main-group defects in bulk crystals, placed in the middle of such stacks' channels, HSE06 gave a value for 43, and was 0.13 eV off on average (7% of the gap). That missed our marks, but beat predicting no change between like cases. Against 24 measured levels of transition metals placed likewise, HSE06 was 0.18 eV off on average (13% of the gap). That passed our check. Against 9 measured levels in insulators, which are less surely assigned, HSE06 gave a value for 7, and was 0.54 eV off on average (8% of the insulator's calculated gap), mostly too low. That missed our marks, but beat predicting no change between like cases. Against 36 measured valence offsets at insulators, HSE06 was 0.73 eV off on average (36% of their size), mostly too low. That missed our marks, but beat predicting no change between like cases. HSE06's isotropic hyperfine couplings were a median of 22% from 9 measured ones. That missed our marks, but beat predicting no change between like cases. A 4×4 k-mesh moved r²SCAN's formation energies of seven defects by up to 0.03 eV (about 1%) in a stack on Si that is 12 Å wide, and a Si vacancy's by 0.18 eV (about 5%) in one of 11 Å. The search for forms had one round unless the method says two, and it can miss a lower one, above all in a glass. After one round, a harder search put some charge over 0.1 eV lower in r²SCAN in 18 of 70 random defects, by 0.55 eV on average (19% of those formation energies) and up to 1.3. After two, a third round did so in 8 of 50 others, by 0.47 eV on average (23% of those formation energies) and up to 1.0. A state with fewer than two unpaired electrons had our DFT code's light search for lower electronic states, and its standard one lowered none of 180 such states. In 139 defects, VASP's r²SCAN levels on the same structures differed by 0.02 eV on average (0.8% of the first layer's HSE06 gap). In 73 cases drawn at random, a wider search from another seed found a passivated form over 0.1 eV lower in r²SCAN for 21, by up to 3.44 eV (74% of its binding energy). In 69 cases, VASP's r²SCAN binding energy on the same structures differed by 0.03 eV on average (0.5%).", "notes": ["In HSE06's charge +2 the passivant has left the vacancy's neighbours, and bonds only to O174 and O208. That charge's energies and levels are those of the open vacancy with the passivant beside it.", "In HSE06's charge +1 the passivant has left the vacancy's neighbours, and bonds only to O174 and O208. That charge's energies and levels are those of the open vacancy with the passivant beside it.", "The lone interstitial: In HSE06's charge +1 it brings the new bond O182–H209. In HSE06's charge −1 it brings the new bond Si116–H209.", "Bare: Other charges were tried only in r²SCAN, which gave none that HSE06 took up. This cell can't show a shallow level.", "Bare: The defect may have further levels in its own layer's wider gap, since a charge whose orbital lies in the bands of Si₀.₇₅Ge₀.₂₅ can't be kept on it here.", "With the passivant: The defect may have further levels in its own layer's wider gap, since a charge whose orbital lies in the bands of Si₀.₇₅Ge₀.₂₅ can't be kept on it here.", "With the passivant: In charge 0 it lies 3.1 Å into the amorphous SiO₂ from interface 1, strained Si₀.₇₅Ge₀.₂₅(001) under SiO₂.", "With the passivant: At a level outside the gap of Si₀.₇₅Ge₀.₂₅, one of the two charges would in time give its carrier to those bands. It stays at the defect here, since this thin cell's gap is wider or its own atoms hold it."], "conventions": "Edges, levels and orbitals count from each functional's own valence edge of Si₀.₇₅Ge₀.₂₅, where that layer comes nearest to the bare defect, though a lone interstitial inside that layer counts from the edge at its own place. A built-in field makes that edge vary with depth, which moves any energy that changes the charge. A binding energy is what it takes to remove the passivant, and a reaction energy is negative where passivation gives energy off. An energy at an edge or at mid-gap has the Fermi level there in Si₀.₇₅Ge₀.₂₅, and each defect in its lowest held charge. Atoms keep their numbers in the clean stack, added ones follow those, and z runs across the layers. Each near atom is at its periodic image nearest the defect, so a bond may cross the cell's edge. An IAO charge is an atom's charge in our DFT code's intrinsic atomic orbitals.", "band_edges_eV": {"HSE06": {"Si₀.₇₅Ge₀.₂₅": {"valence": 0.0, "conduction": 0.91}, "amorphous SiO₂": {"valence": -3.85, "conduction": 3.62}}, "HISS": {"Si₀.₇₅Ge₀.₂₅": {"valence": 0.0, "conduction": 1.17}, "amorphous SiO₂": {"valence": -4.37, "conduction": 4.17}}, "TASK": {"Si₀.₇₅Ge₀.₂₅": {"valence": 0.0, "conduction": 0.84}, "amorphous SiO₂": {"valence": -3.67, "conduction": 4.83}}, "r²SCAN": {"Si₀.₇₅Ge₀.₂₅": {"valence": 0.0, "conduction": 0.57}, "amorphous SiO₂": {"valence": -3.25, "conduction": 3.11}}, "G₀W₀ from HSE06, in the bulk crystal, on HSE06's scale, with no like correction to the defect's levels": {"known_error": "G₀W₀'s edges aren't shown to be better than the hybrids'. It has no vertex terms or vibrations, its gap of Si is 1.41 eV, or 26% over the 1.12 measured at room temperature, and a start from r²SCAN made seven crystals' gaps 6 to 15% narrower.", "Si₀.₇₅Ge₀.₂₅": {"valence": -0.55, "conduction": 0.63}}}, "binding_energy_eV": {"against 2 free H atoms": {"with both in charge 0": {"HSE06": 5.22, "HISS": 5.51, "r²SCAN": 5.39}, "at the valence edge": {"HSE06": 5.22, "HISS": 5.51, "r²SCAN": 5.39}, "at mid-gap": {"HSE06": 5.22, "HISS": 5.51, "r²SCAN": 5.39}, "at the conduction edge": {"HSE06": 5.22, "HISS": 5.51, "r²SCAN": 5.39}}, "against 2 separate atoms of interstitial H, as found at one place 5.4 Å into the amorphous SiO₂": {"at the valence edge, where HSE06 gives that the charge +1": {"HSE06": 3.6, "r²SCAN": 4.24}, "at mid-gap, where HSE06 gives that the charge +1": {"HSE06": 4.52, "r²SCAN": 4.47}, "at the conduction edge, where HSE06 gives that the charge −1": {"HSE06": 3.89, "r²SCAN": 3.9}}}, "reaction_energy_at_mid-gap_eV": {"exchanging atoms with H₂ molecules": {"HSE06": -0.69, "HISS": -0.99, "r²SCAN": -0.73}}, "effect on the gap of Si₀.₇₅Ge₀.₂₅": {"bare, it is neutral across the gap; with the passivant, it is neutral across the gap": ["HSE06", "HISS", "TASK", "r²SCAN"]}, "lowest_held_charges_as_the_Fermi_level_rises_through_that_gap": {"bare": {"HSE06": ["0"], "HISS": ["0"], "TASK": ["0"], "r²SCAN": ["0"]}, "passivated": {"HSE06": ["0"], "HISS": ["0"], "TASK": ["0"], "r²SCAN": ["0"]}}, "charge_transition_levels_eV": {"bare": "No deep level was found.", "passivated": {"+2/+1, which are never the lowest together in HSE06": {"HSE06": 0.37, "HISS": 0.54, "TASK": 0.04, "r²SCAN": 0.05}, "+2/0": {"HSE06": -1.38, "HISS": -1.4, "TASK": -2.1, "r²SCAN": -1.69}, "+1/0, which are never the lowest together in HSE06": {"HSE06": -3.13, "HISS": -3.33, "TASK": -4.25, "r²SCAN": -3.43}}}, "agreement_of_the_functionals": {"spread_of_the_binding_energy_at_mid-gap": "0.29 eV, or 6% of HSE06's binding energy", "all_give_the_reaction_with_the_elements_one_sign": true}, "bare_at_mid-gap_in_HSE06": [{"charge": "0", "net_spin_moment_mu_B": 0, "atoms": [{"atom": "Si117", "bonds_angstrom": {"O198": 1.622, "O183": 1.628, "O206": 1.641, "Si105": 2.462}, "bond_angles_degrees": [92.7, 104.5, 106.3, 111.8, 119.8, 120.4], "iao_charge": 1.45, "iao_charge_in_the_clean_stack": 1.83}, {"atom": "Si105", "bonds_angstrom": {"O174": 1.68, "Si100": 2.338, "Ge103": 2.436, "Si117": 2.462}, "bond_angles_degrees": [90.4, 97.1, 104.8, 111.8, 117.5, 130.4], "iao_charge": 0.46, "iao_charge_in_the_clean_stack": 1.06}], "distances_across_the_defect_angstrom": {"Si117–Si105": 2.46}, "new_bonds_angstrom": {"Si105–Si117": 2.46}, "largest_move_of_a_host_atom_angstrom": {"within 5 Å": 0.31, "beyond": 0.23}, "included_correction_for_periodic_images_eV": 0.0}], "passivated_in_HSE06": [{"charge": "+2", "net_spin_moment_mu_B": 0, "atoms": [{"atom": "H209", "bonds_angstrom": {"O174": 0.987}, "iao_charge": 0.42}, {"atom": "H210", "bonds_angstrom": {"O208": 0.972}, "iao_charge": 0.44}, {"atom": "Si117", "bonds_angstrom": {"O198": 1.602, "O183": 1.616, "O206": 1.641, "Si105": 2.469}, "bond_angles_degrees": [93.3, 106.5, 107.6, 112.7, 117.5, 118.4], "iao_charge": 1.5, "iao_charge_in_the_clean_stack": 1.83}, {"atom": "Si105", "bonds_angstrom": {"O174": 1.848, "Si100": 2.345, "Ge103": 2.407, "Si117": 2.469}, "bond_angles_degrees": [87.5, 96.4, 106.5, 107.8, 119.4, 129.3], "iao_charge": 0.31, "iao_charge_in_the_clean_stack": 1.06}], "distances_across_the_defect_angstrom": {"Si117–Si105": 2.47}, "new_bonds_angstrom": {"Si105–Si117": 2.47, "O174–H209": 0.99, "O208–H210": 0.97}, "largest_move_of_a_host_atom_angstrom": {"within 5 Å": 0.36, "beyond": 0.27}, "included_correction_for_periodic_images_eV": 0.34}, {"charge": "+1", "net_spin_moment_mu_B": 1, "atoms": [{"atom": "H209", "bonds_angstrom": {"O174": 0.965}, "iao_charge": 0.4}, {"atom": "H210", "bonds_angstrom": {"O208": 1.02}, "iao_charge": 0.34}, {"atom": "Si117", "bonds_angstrom": {"O198": 1.613, "O183": 1.627, "O206": 1.628, "Si105": 2.426}, "bond_angles_degrees": [103.9, 105.2, 107.7, 110.2, 111.9, 118.0], "iao_charge": 1.51, "iao_charge_in_the_clean_stack": 1.83}, {"atom": "Si105", "bonds_angstrom": {"Si100": 2.338, "Ge103": 2.384, "Si117": 2.426}, "bond_angles_degrees": [106.3, 122.6, 128.3], "iao_charge": -0.08, "iao_charge_in_the_clean_stack": 1.06}, {"atom": "O174", "bonds_angstrom": {"H209": 0.965, "Si135": 1.64}, "bond_angles_degrees": [119.1], "iao_charge": -0.84, "iao_charge_in_the_clean_stack": -0.91}], "distances_across_the_defect_angstrom": {"Si117–Si105": 2.43}, "new_bonds_angstrom": {"Si105–Si117": 2.43, "O174–H209": 0.97, "O208–H210": 1.02}, "broken_bonds_angstrom": {"Si105–O174": 2.53}, "largest_move_of_a_host_atom_angstrom": {"within 5 Å": 0.73, "beyond": 0.25}, "hirshfeld_spins": {"Si105": 0.45, "H210": 0.1, "O208": 0.07}, "hyperfine_couplings_MHz": [{"atom": "Si105", "isotope": "Si-29", "isotropic": -74.8, "principal_values": [-200.4, -13.4, -10.5]}, {"atom": "O208", "isotope": "O-17", "isotropic": -80.0, "principal_values": [-102.8, -68.7, -68.5]}, {"atom": "O174", "isotope": "O-17", "isotropic": -59.8, "principal_values": [-71.0, -54.2, -54.0]}, {"atom": "H210", "isotope": "H-1", "isotropic": 12.3, "principal_values": [-9.6, -7.4, 54.1]}], "localised_orbitals": [{"eV": 0.64, "spin": "down", "filling": 0.0, "share_on_the_near_atoms": 0.7, "largest_shares": {"Si105": 0.26, "H210": 0.16, "O208": 0.05}}], "included_correction_for_periodic_images_eV": 0.07}, {"charge": "0", "net_spin_moment_mu_B": 0, "atoms": [{"atom": "H209", "bonds_angstrom": {"Si117": 1.459}, "iao_charge": -0.19}, {"atom": "H210", "bonds_angstrom": {"Si105": 1.487}, "iao_charge": -0.11}, {"atom": "Si117", "bonds_angstrom": {"H209": 1.459, "O206": 1.599, "O198": 1.611, "O183": 1.641}, "bond_angles_degrees": [107.2, 107.8, 107.9, 110.3, 110.7, 113.0], "iao_charge": 1.58, "iao_charge_in_the_clean_stack": 1.83}, {"atom": "Si105", "bonds_angstrom": {"H210": 1.487, "O174": 1.656, "Si100": 2.282, "Ge103": 2.39}, "bond_angles_degrees": [103.0, 103.6, 109.1, 111.7, 113.4, 116.4], "iao_charge": 0.68, "iao_charge_in_the_clean_stack": 1.06}], "distances_across_the_defect_angstrom": {"Si117–Si105": 4.11}, "new_bonds_angstrom": {"Si105–H210": 1.49, "Si117–H209": 1.46}, "largest_move_of_a_host_atom_angstrom": {"within 5 Å": 1.2, "beyond": 0.07}, "included_correction_for_periodic_images_eV": 0.0, "near_atoms_angstrom": {"Si117": [0.02, 0.13, 1.5], "H210": [0.09, -0.21, -1.57], "O183": [-1.27, -0.58, 0.76], "O206": [0.53, 1.44, 0.74], "O198": [1.2, -0.97, 1.58], "Si105": [0.8, 0.72, -2.49], "Si135": [1.21, 2.59, -0.15], "H209": [-0.4, 0.54, 2.83], "O174": [1.45, 1.96, -1.62], "Si126": [-2.08, -1.75, 1.53], "O201": [3.12, -1.51, -0.06], "O168": [-0.97, -2.58, 2.38], "O147": [-3.1, -1.12, 2.61], "O208": [-1.43, -2.23, -3.4], "Ge103": [2.43, -0.67, -3.53], "Si100": [-0.5, 1.8, -4.03], "O164": [-0.38, -1.36, 4.65], "Si121": [-3.69, 0.27, 3.18], "O143": [1.01, 0.93, 4.99], "O195": [-2.85, 0.89, 4.39], "Si130": [0.12, -0.24, 5.7]}}], "hydrogen's_vibrations_in_r²SCAN": {"charge": "0", "stretches_with_only_that_bond's_atoms_moving_per_cm": [{"bond": "Si105–H210", "length_angstrom": 1.488, "with_H": {"harmonic": 2188, "anharmonic_fundamental": 2122}, "with_D": {"harmonic": 1575, "anharmonic_fundamental": 1540}}], "harmonic_modes_of_its_H_with_all_other_atoms_held_per_cm": [633, 791, 855, 877, 2154, 2327], "their_zero_point_energy_eV": {"H": 0.473, "D": 0.335}}, "higher_forms_with_the_passivant": {"charge +2": {"r²SCAN": [{"eV_higher": 0.89, "net_spin_moment_mu_B": 0, "new_bonds_angstrom": {"Si105–Si117": 2.46, "O174–H210": 1.01, "O206–H209": 0.97}}, {"eV_higher": 0.95, "net_spin_moment_mu_B": 0, "new_bonds_angstrom": {"Si105–Si117": 2.51, "O168–H209": 1.04, "O206–H210": 0.97}}, {"eV_higher": 1.07, "net_spin_moment_mu_B": 0, "new_bonds_angstrom": {"Si105–Si117": 2.49, "O183–H209": 0.99, "O198–H210": 1.05}}]}, "charge 0": {"r²SCAN": [{"eV_higher": 0.37, "net_spin_moment_mu_B": 0, "new_bonds_angstrom": {"Si105–H209": 1.48, "Si117–H210": 1.46}}, {"eV_higher": 1.57, "net_spin_moment_mu_B": 0, "new_bonds_angstrom": {"Si105–Si117": 2.4, "Si105–H210": 1.47, "O174–H209": 0.97}, "broken_bonds_angstrom": {"Si105–O174": 2.7}}, {"eV_higher": 1.89, "net_spin_moment_mu_B": 0, "new_bonds_angstrom": {"Si105–H210": 1.49, "Si117–Si137": 2.4, "O198–H209": 0.97}, "broken_bonds_angstrom": {"Si137–O198": 3.48}}]}}, "run_times": ["r²SCAN relaxation in our DFT code, 30 runs (207 to 209 atoms): 37 to 636 s each on 16 vCPUs (AMD EPYC, Intel Xeon).", "search of the defect's forms with the learned potential PET-MAD, 6 runs (207 to 209 atoms): 217 to 643 s each on 16 vCPUs (AMD EPYC, Intel Xeon).", "r²SCAN single point with a search for lower states in our DFT code, 5 runs (207 to 209 atoms): 97 to 193 s each on 16 vCPUs (AMD EPYC, Intel Xeon).", "r²SCAN rough single points on the proposed forms in our DFT code, 12 runs (207 to 209 atoms): 48 to 132 s each on 16 vCPUs (AMD EPYC, AMD EPYC 9755, Intel Xeon, Intel Xeon Platinum 8488C).", "relaxations with a learned potential, and not DFT, 11 runs (207 to 209 atoms): 5 to 17 s each on one shared H100.", "HSE06 relaxation in our DFT code (208 atoms): 221 s on 16 vCPUs (AMD EPYC).", "HSE06 single point with a search for lower states in our DFT code, 4 runs (208 to 209 atoms): 29 to 34 s each on one H100.", "HSE06 relaxation in our DFT code, 5 runs (207 to 209 atoms): 12 to 27 s each on one H200.", "HSE06 single point with a search for lower states in our DFT code, 4 runs (207 to 209 atoms): 30 to 31 s each on one H200.", "HISS single point with a search for lower states in our DFT code, 2 runs (207 to 208 atoms): 50 to 58 s each on one H200.", "TASK single point with a search for lower states in our DFT code, 2 runs (207 to 208 atoms): 91 to 141 s each on 16 vCPUs (AMD EPYC).", "r²SCAN relaxation in our DFT code, 16 runs (209 atoms): 11 to 25 s each on one H100.", "r²SCAN single point with a search for lower states in our DFT code, 3 runs (209 atoms): 11 to 18 s each on one H100.", "HSE06 relaxation in our DFT code, 3 runs (209 atoms): 17 to 23 s each on one H100.", "HISS single point with a search for lower states in our DFT code, 3 runs (209 atoms): 46 to 52 s each on one H100.", "TASK single point with a search for lower states in our DFT code, 3 runs (209 atoms): 11 to 15 s each on one H100.", "r²SCAN displacements of hydrogen in our DFT code (209 atoms): 592 s on 16 vCPUs (Intel Xeon 6975P-C)."]}